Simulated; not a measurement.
{"formula": "Y3MgRuIr2Zn2", "space_group": "Amm2", "property": "magnetic ground state among collinear orders", "method": {"name": "r²SCAN", "program": "dft", "known_error": "On metals with no moment on V to Ni or in an f shell in our tests, it told rightly whether a magnet has a net moment or is an antiferromagnet in 4 of 7, gave moments to 7 of 18 that have no magnetic order, and made weak magnets' moments several times too large. Its competing phases and elements may have used any of our builds. Put on one zero, their energies agreed within 0.13 meV per atom in nine of ten, but about one magnetic run in fifty ended in another state."}, "notes": ["The moments are spins alone, and a site's is that within a sphere whose radius is about 0.4 of its atom's shortest bond.", "The values with spin–orbit coupling rest on a further run, with no atom moved and the spins started along c. All the others leave it out."], "caution": "Some of these results are doubtful; see the notes after them.", "structure": {"cell": {"a": 3.899, "b": 12.443, "c": 7.163}, "sites": [["Y", "2a", 0, 0, 0], ["Y", "4d", 0, 0.2087, 0.3997], ["Mg", "2b", 0.5, 0, 0.3594], ["Ru", "2a", 0, 0, 0.617], ["Ir", "4e", 0.5, 0.1673, 0.1042], ["Zn", "4e", 0.5, 0.1247, 0.7229]], "relaxed_in": "r²SCAN", "starting_structure": "a calculated one from the Open Quantum Materials Database"}, "values": {"magnetic_order": "antiferromagnetic", "kind_of_order_is_decided_in_this_method": false, "net_moment_μB_per_formula_unit": 0.0, "site_moments_μB": {"Ru": [0.27, -0.27]}, "with_spin_orbit": {"sizes_of_spin_moments_μB": {"Ru": 0.27}}, "without_it_on_the_same_k_points": {"sizes_of_spin_moments_μB": {"Ru": 0.28}}, "list_of_orders": [{"order": "the ground state's order (spins opposed in all of the Ru–Ru pairs at 7.16 Å and half at 7.18 Å)", "energy_meV_per_magnetic_atom": -2.9}, {"order": "spins opposed in none of the Ru–Ru pairs at 7.16 Å and all at 7.18 Å", "energy_meV_per_magnetic_atom": -1.6}, {"order": "parallel spins", "energy_meV_per_magnetic_atom": 0}, {"order": "no moments", "energy_meV_per_magnetic_atom": 7.9}]}, "ground_state": {"method": "r²SCAN", "program": "dft", "energy_above_hull_meV_per_atom": 37}, "notes_on_the_results": {"notes": ["By their coarse meshes of k-points, the list's energies can be several meV off.", "The magnetic order is undecided, since the lowest states are too close to rank with confidence. The values are for one of them. Spins are parallel out to 3.90 Å, and opposed in all of the Ru–Ru pairs at 7.16 Å and in half at 7.18 Å. The spins form alternating (011) layers, 6.2 Å apart. DFT often gives a metal weak moments that the real one lacks, so this one's may not be real.", "This is the lowest state found from seven collinear starts. The list's distances and energies, per Ru, are from rougher runs with fewer k-points, on the structure relaxed from parallel spins. With the full k-points, and relaxed only where that promised a gain, this state lies 1.8 meV per Ru below parallel spins. Relaxing this order promised next to no gain, so its structure is the one to which the parallel start relaxed."]}}